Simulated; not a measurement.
{"formula": "Sb2S3", "space_group": "C2/m", "property": "barrier to an atom's migration", "of": {"atom": "S", "mechanism": "interstitial", "path": "the easiest"}, "method": {"name": "HSE06 in a supercell, on paths from nudged elastic bands in the learned potential PET-MAD", "program": "The DFT code, with UPET 0.3.1 and ASE 3.30 for the paths", "known_error": "In our tests on 21 barriers of charged defects in insulators, nearly all of them vacancies, HSE06 missed the measured one by 0.16 eV on average and was too low in 17, where r²SCAN missed by 0.13 eV; none of those defects was neutral."}, "notes": ["The barrier is the least energy, above the lowest form of one isolated interstitial, at which the hops that were found join into an endless path. The energy to make the interstitial, its binding to other defects, and zero-point motion are left out.", "The supercell has 50 atoms and repeats every 9.5 Å, with the crystal's lattice held. The supercell is neutral, but its interstitial may pass charge to the crystal's bands, and a real one may be charged. The lattice is r²SCAN+rVV10's, and HSE06's own could give another barrier. Nothing is added to HSE06 for the dispersion forces that the ground state's method has.", "The potential's own figures, the hops' lengths and the size corrections come from structures that the learned potential PET-MAD relaxed and DFT didn't. The potential was trained on r²SCAN.", "Each energy has its own size correction, for the strain between the defect and its periodic copies, which the potential finds in a cell of 300 atoms.", "HSE06 samples the supercell's whole zone with one special k-point.", "The limiting hop is that of DFT's path, and needn't be the one that sets the potential's own barrier.", "An element's sites are numbered in the order in which the structure lists them.", "The search follows a limited number of forms and hops, and can miss a lower path.", "Fixed settings of the search for hops, unless a run says otherwise: BFGS relaxes the defect's forms to 0.015 eV/Å or for 150 steps, whichever comes first. Each hop is first relaxed halfway along, in up to 5 of the roomiest ways past the atoms in between. Only hops that may bear on a barrier, and a few more, get a band, by one of those ways. Another way gets one only if its middle lies below that band's top, so a lower way can be missed. A band starts with 5 to 9 images between its ends, and has springs of 1 eV/Å² and the improved tangent. FIRE moves it to 0.3 eV/Å or for 25 steps, and then, with its top image climbing and looser limits for the others, to 0.04 eV/Å or for 80 steps. A band that passes a resting place is split there. A top image that hasn't settled is then moved on its own, by BFGS. A hop is given up if its ends relax to other places, if over 0.12 eV/Å is left on its top image, or if an atom jumps over 2.2 Å between images. In a larger cell BFGS relaxes each form and saddle to 0.01 eV/Å or for 110 steps, with a saddle kept from moving along its unstable mode, or along its band if none is found. It counts as lost there if its fastest atom's distance to one of its 4 nearest neighbours changes by over 0.3 Å. Any band still running 120 minutes into the search is stopped, and so is any relaxation at 180 minutes.", "Fixed settings of the denser bands in PET-MAD: up to 12 hops that still have no saddle, and may decide the easiest path or the barrier that was asked for, get such bands from two starts, and keep the lower. Those have 7 to 35 images between their ends, whatever number the run has set, and springs of 5 eV/Å². FIRE moves them whole for up to 250 steps, and only then do their top images climb, by BFGS. They are given up 220 minutes into the search, and in this potential the search's other two limits on time are 180 minutes longer than usual.", "Fixed settings of DFT's correction of a hop: it takes up to 10 quasi-Newton steps, which start from the potential's force constants and move no atom over 0.2 Å. They end once the next is predicted to change the energy by under 0.02 eV, or 0.06 after the last that is allowed, and that change is added. A saddle whose first forces reach 0.15 eV/Å (rms) is also tested by a step off it, if any step is left. HSE06 takes its own such steps after the semilocal functional's, from that one's geometry and force constants wherever it has settled the cell.", "The values leave out spin–orbit coupling.", "The remaining notes are on the crystal's structure and ground state.", "The gap in r²SCAN+rVV10 is typically 20 to 30% too narrow, by our tests."], "caution": "Some of these results are doubtful; see the notes after them.", "values": {"barrier_eV": 0.55, "path_crosses_the_crystal": "along b", "hops_calculated_in_DFT": [{"between": "form C and form E", "atoms_move_by_Å": [1.51, 1.01, 0.95], "saddle_above_the_lowest_form_eV": 0.51}, {"between": "form E and form E", "length_Å": 1.38, "direction": "along b", "saddle_above_the_lowest_form_eV": 0.55}], "energy_above_the_lowest_form_eV": {"form A": 0.0, "form C": 0.03, "form B": 0.05, "form E": 0.49}, "neighbours_of_the_atom_that_moves_farthest": {"at_the_limiting_saddle": "1 Sb at 2.43 Å and 1 S at 2.01 Å", "nearest_other_atom_there": "S at 3.09 Å", "nearest_Sb_there_had_they_not_moved": "2.22 Å"}, "size_correction_in_the_barrier_eV": -0.04, "by_the_learned_potential_alone": {"barrier_eV": 0.59, "energies_along_the_limiting_hop_without_size_correction_eV": [0.5, 0.53, 0.57, 0.6, 0.58, 0.52, 0.49], "limiting_hop_bows_by_Å": 0.1}}, "structure": {"cell": {"a": 14.374, "b": 3.793, "c": 9.482, "beta": 97.82}, "sites": [["Sb", "4i", 0.0068, 0, 0.2928], ["Sb", "4i", 0.2461, 0, 0.6832], ["S", "4i", 0.1509, 0, 0.1715], ["S", "4i", 0.3533, 0, 0.5034], ["S", "4i", 0.4301, 0, 0.1468]], "relaxed_in": "r²SCAN+rVV10", "starting_structure": "a guess, made by putting other elements into another crystal's structure, and relaxing or resizing it with learned potentials"}, "ground_state": {"method": "r²SCAN+rVV10", "program": "dft", "energy_above_hull_meV_per_atom": 41, "magnetic_order": "none"}, "notes_on_the_results": {"notes": ["As the potential relaxes it, without DFT, the interstitial can rest in several forms. Form A is at (0.81, 0.50, 0.10), with 2 Sb at 2.94 Å, 1 S at 2.03 Å and 1 more S at 2.81 Å. Form B, which is 0.12 eV higher, is a pair of S atoms 2.03 Å apart, in place of one on a site of S3. Form C, which is 0.12 eV higher, is a pair of S atoms 2.03 Å apart, in place of one on a site of S3. Form D, which is 0.42 eV higher, is a pair of S atoms 2.03 Å apart, in place of one on a site of S1. Form E, which is 0.48 eV higher, is a pair of S atoms 2.07 Å apart, in place of one on a site of S1. Form G, which is 0.68 eV higher, is a pair of S atoms 1.99 Å apart, in place of one on a site of S2. Form F is 0.63 eV higher.", "The path also needs 1 other kind of hop, with a lower saddle, which this calculation left to the potential.", "For comparison, r²SCAN+rVV10 by the DFT code puts the limiting saddle 0.61 eV above the same form of the interstitial, with the same correction for the cell's size, where HSE06 has 0.55.", "The interstitial and the saddle were both started with a spin, and ended with none.", "On the interstitial as r²SCAN+rVV10 had relaxed it, HSE06 found forces of 0.20 eV/Å (rms), and took 1 step, which moved atoms by up to 0.08 Å. On the saddle as r²SCAN+rVV10 had relaxed it, HSE06 found forces of 0.19 eV/Å (rms), and took 1 step, which moved atoms by up to 0.08 Å.", "Of 40 candidate hops, the potential has a finished band for 21. The search dropped 10 of the 40 beforehand, for lying over about 5 eV halfway or for sliding to another resting place. With no correction for the cell's size, it has the limiting hop's top at 0.60 eV. The lowest hops that this calculation left to the potential are one from form C to form B, of 1.31 Å, with its top at 0.27 eV; one from form A to form C, in which 2 atoms move together, by 1.26 and 1.07 Å, at 0.42 eV; one from form D to form E, of 0.77 Å, at 0.55 eV. Those with no finished band include one from form C to form E, in which 3 atoms move, by 2.03, 1.01 and 0.95 Å, whose roughly relaxed middle lies at 0.97 eV.", "For such a defect a potential can be much farther from DFT than for a simple ion in a salt. To the potential this lattice is squeezed, with a mean pressure of 0.5 GPa, which can shift its own values.", "In the supercell the potential has 0.64 eV for the saddle that limits its own easiest path, and on the same structures, with no atom moved, a second potential, PET-OMat, has 0.65 eV.", "The remaining notes are on the crystal's structure and ground state.", "Started from a learned potential's guess instead, DFT relaxes the crystal into another form, with space group C2/m and 24.91 Å³ per atom, which is 13 meV per atom lower.", "The crystal lies 41 meV per atom above another structure of this formula, one from the Materials Project in space group Pnma."]}, "run_times": {"this_property": ["HSE06 single point, 15 runs: from 10 s (10 atoms, 25 k-points) to 96 s (51 atoms, 1 k-point, spin-polarised) on 16 vCPUs (AMD EPYC), summing to 20 min.", "r²SCAN+rVV10 single point (10 atoms, 25 k-points): 6 s on 4 vCPUs (AMD EPYC).", "r²SCAN+rVV10 single point, 12 runs (51 atoms, 1 k-point, spin-polarised): 11 to 17 s each on 16 vCPUs (AMD EPYC), summing to 2.6 min.", "The learned potential PET-MAD, relaxations and nudged elastic bands for an interstitial's hops, then single points of the smaller cell in PET-OMat (51 atoms, at least 21 paths, minima and saddles relaxed again with 301 atoms): 3.2 h on 16 vCPUs (AMD EPYC).", "The learned potential PET-MAD, finite-difference Hessian to precondition DFT's steps, 6 runs (51 atoms): 30 to 35 s each on 4 vCPUs, summing to 3.4 min.", "Together these used 57 vCPU-hours."]}}